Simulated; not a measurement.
{"formula": "Ba2CuMn2F14", "space_group": "C2/c", "property": "refractive index and optical absorption", "method": {"name": "r²SCAN+U by independent particles, moved to HSE06's gap, without excitons, local fields, phonons or spin–orbit coupling", "program": "dft", "known_error": "We have no test on magnets, and in our tests on 54 other crystals with direct gaps over 1.2 eV, it missed the refractive index measured below the gap by 3% on average."}, "notes": ["The onsets share the error of HSE06's gap. In our tests on 44 magnetic insulators of 3d metals, HSE06 missed the measured gap, mostly an edge of absorption, by 0.7 eV on average, and was usually too wide.", "Coordinates of k are in the reciprocal axes of the conventional cell.", "The remaining notes are on the crystal's structure and ground state.", "r²SCAN+U can choose the wrong magnetic order, or give one to a crystal that really has none."], "caution": "Some of these results are doubtful; see the notes after them.", "structure": {"cell": {"a": 13.989, "b": 5.179, "c": 14.956, "beta": 89.29}, "sites": [["Ba", "8f", 0.1701, 0.4441, 0.1267], ["Cu", "4a", 0, 0, 0], ["Mn", "8f", 0.1304, 0.4905, 0.3783], ["F", "8f", 0.0125, 0.4429, 0.8428], ["F", "8f", 0.0609, 0.0482, 0.1055], ["F", "8f", 0.0836, 0.3182, 0.4774], ["F", "8f", 0.1409, 0.2103, 0.31], ["F", "8f", 0.1326, 0.2186, 0.9486], ["F", "8f", 0.1835, 0.3222, 0.7879], ["F", "8f", 0.2502, 0.43, 0.4205]], "relaxed_in": "r²SCAN+U (U = 1.7 eV on Mn)", "starting_structure": "a calculated one from the Materials Project"}, "values": {"refractive_index_at_long_wavelengths": 1.59, "electronic_permittivity": 2.53, "refractive_index_at_589_nm": 1.61, "birefringence_at_long_wavelengths": 0.005, "birefringence_at_589_nm": 0.007, "abbe_number": 37, "onset_of_direct_absorption_at_1_per_μm_eV": 3.94, "onset_above_band_gap_eV": 0.11, "onset_of_direct_absorption_at_10_per_μm_eV": 4.14, "direct_absorption_at_589_nm_per_μm": 0, "efficiency_of_an_ideal_solar_cell_0.5_μm_thick_by_direct_absorption_percent": 0.1}, "ground_state": {"method": "r²SCAN+U", "program": "dft", "energy_above_hull_meV_per_atom": 57, "magnetic_order": "ferrimagnetic", "kind_of_order_is_decided_in_this_method": false}, "notes_on_the_results": {"notes": ["Every transition is moved up by 2.45 eV, which makes the least direct gap 3.85 eV, as in HSE06. That is also its band gap, to within 0.02 eV.", "The transition across r²SCAN+U's least direct gap, at the zone-boundary point k = (0.5, 0.5, 0), is forbidden or nearly so: its Kane energy 2|p|²/m is under 0.01 eV. No transition at that point up to 3.0 eV higher has a mean Kane energy of 1 eV.", "Some polarisation reaches 1 per μm at 3.89 eV, and at 4.74 eV all of them do, a spread of 0.85 eV. The first polarisation lies at 43° from c and the last at 24° from c, 67° apart. In between, the strongest absorption falls back to 0.01 per μm, at 4.34 eV.", "Up to 11 eV, the mean ε₂, smoothed by 0.1 eV, has 6 peaks, of which the lowest in energy and the most prominent are 0.71 at 4.2 eV, 2.4 at 7.9 eV, 2.7 at 9.3 eV and 1.7 at 10.7 eV.", "The shift exceeds the gap that it corrects, so the strength of the absorption near the edge is uncertain. Where that absorption is strong, the index is uncertain too, even at long wavelengths. In a magnet one shift for all transitions is crude, and those within an ion's own shell, which colour many such crystals, are missing.", "The remaining notes are on the crystal's structure and ground state.", "The magnetic order is undecided, since the lowest states are too close to rank with confidence.", "The crystal has moments on Cu, which has no U, and in our tests on such compounds the gap in r²SCAN+U was typically a third of HSE06's."]}, "run_times": {"this_property": ["HSE06 single point with band energies (38 atoms, 12 k-points, bands at 3 k-points, spin-polarised): 86 s on 16 vCPUs (AMD EPYC).", "r²SCAN+U single point with independent-particle optics (38 atoms, 80 k-points, 40-point k-mesh for the optics, 327 bands, k·p interpolation between the k-points, spin-polarised): 2.5 min on 16 vCPUs (AMD EPYC).", "r²SCAN+U single point with independent-particle optics (38 atoms, 80 k-points, 1 k-point for the optics, 89 empty bands, spin-polarised): 2.8 min on 16 vCPUs (AMD EPYC).", "Together these used 1.8 vCPU-hours."]}}